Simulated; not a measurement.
{"material": "Hf0.5Zr0.5O2 with Si on 6.25% of the cation sites and uncompensated vacancies on 1.56% of the O sites, stress-free", "series": ["Hf0.5Zr0.5O2 with 2 Si on cation sites and n uncompensated anion vacancies, in a cell of 32 formula units, stress-free: the number n changes", "Hf0.5Zr0.5O2 with n Si on cation sites and 1 uncompensated anion vacancy, in a cell of 32 formula units, stress-free: the number n changes", "Fluorite oxides with 2 Si on cation sites and 1 uncompensated anion vacancy, in a cell of 32 formula units, stress-free: the host changes", "Hf0.5Zr0.5O2 with 2 X on cation sites and 1 uncompensated anion vacancy, in a cell of 32 formula units, stress-free: the element X changes"], "method": "Plane-wave PAW DFT in our DFT code, with static nuclei, in a neutral periodic cell of 32 formula units, Hf15Zr15Si2O63. Structures were searched with the learned potential PET-MAD, which also proposed the steps, and relaxed on r²SCAN+rVV10's forces at the k-point (¼, ¼, ¼). Values in r²SCAN, PBEsol and LDA are each relaxed again in that functional, on its own lattice, and HSE06's are single points on the r²SCAN+rVV10 structures. Energies, gaps and charges are taken on four k-points that include Γ, after a search for lower electronic states, which also tries spin in the main method, and in the others if the gap is narrow. A gap is between the last filled and the first empty level there, a defect's included. The smooth cutoff is centred at 570 eV, or 510 eV in HSE06. The cell's edges are free and its angles held. The polar phase's long axis is a, its polar and spacer layers alternate along b, and its polar axis is c. Space groups are those of the pure oxides. The starting state was tested for a plateau by relaxing its atoms further, towards 0.001 eV/Å, and then its cell if they moved, and any fall of over 0.5 meV per formula unit was kept. The reversed states and any minimum on a route weren't tested so. The cations are in one fixed quasi-random arrangement. Coordinations are Hoppe's effective ones, with their weighted bond lengths. The dopants' and vacancies' sites aren't searched again in the reversed state, so it can differ in energy. Uniform reversal is a climbing elastic band on which the rows of anions along c are held in step, as is the ions' net shift along a and b. The atoms are otherwise free. A barrier is its top over the starting state. That top wasn't tested for a second unstable direction, so a lower way may lie beside it. The polarisation is half the charge that a reversal moves along c, by Berry phases. Those phases, and the images' and the reversed state's energies, are at (¼, ¼, ¼). The steepest slope is the field along c at which the band's own path would run downhill throughout. Nothing is relaxed in a field, so it only estimates the intrinsic coercive field. Real films switch by nuclei and moving walls, at lower fields.", "known_errors": ["The checks against measurements give mean differences, for r²SCAN+rVV10 unless another method is named. Our marks were set beforehand. A value's is in brackets, and changes between compositions or stresses have to be within 50% of their size, with 80% going the right way.", "The polarisation by the tetragonal route, against spontaneous ones inferred from Y-doped HfO2 films: 12% off on 3 values (mark 20%). This met our marks.", "That polarisation, against √3 times the remanent one of (111) HfO2 films with Ce, Y or Zr: 2.1 times as large on 5 values (mark 20%); the changes are 46% off; 2 of 2 go the right way. This missed our marks. A remanent value counts only the part of a film that is polar and switches.", "The steepest slope of a uniform reversal's energy against its polarisation, on the route where it's least, against the coercive fields along c of (111) HfO2 films with Ce, Y or Zr: 7.7 times as large on 5 values (mark 50%). This missed our marks. Films switch by nuclei and moving walls.", "Barriers have no measured values. Other dopants weren't checked, nor the effects of vacancies or strain.", "VASP's r²SCAN+rVV10 differs by 4% on 22 barriers (of 74 meV per formula unit on average).", "In undoped crystals, on 24 barriers (of 106 meV per formula unit on average), the differences from the RPA are 5% for r²SCAN+rVV10, 7% for r²SCAN, 5% for PBEsol, 9% for LDA and 12% for HSE06.", "The free path is searched twice, the second time harder, and the lower sound one is kept. ", "Our DFT code warns that the Berry phases' mesh is coarse, but 2×2×4 k-points changed 15 polarisations by 0.3% at most.", "Another quasi-random arrangement of the dopants changed 48 uniform barriers by 11% on average, and 37 meV per formula unit at most."], "doubts": ["Some of these results are doubtful; see the notes after them."], "starting_state": {"r²SCAN+rVV10": {"a_b_c_A": [5.272, 5.021, 5.044], "volume_per_cation_site_A3": 33.38, "by_element": {"Si": {"coordination": 4.4, "bond_A": 1.747, "bader_charge_e": 2.68}, "Hf": {"coordination": 6.4, "bond_A": 2.116, "bader_charge_e": 2.73}, "Zr": {"coordination": 6.4, "bond_A": 2.136, "bader_charge_e": 2.67}, "O": {"coordination": 3.1, "bond_A": 2.086, "bader_charge_e": -1.37}}, "mean_anion_shifts_from_fluorite_A": {"tetragonal_along_a": 0.376, "polar_along_c": 0.211, "antipolar_along_c": 0.23}}, "gap_eV": {"r²SCAN+rVV10": 2.88, "HSE06": 3.69}}, "uniform_reversal": {"by the tetragonal structure": {"motion": "The threefold oxygens go back through their fluorite sites, and the same layers end polar.", "barrier_meV_per_formula_unit": {"r²SCAN+rVV10": 45.0, "PBEsol": 53.1, "HSE06": 44.9}, "polarisation_uC_per_cm2": {"r²SCAN+rVV10": 43.2, "r²SCAN": 40.9, "PBEsol": 45.0, "LDA": 47.2}, "steepest_slope_as_a_field_there_and_back_MV_per_cm": {"LDA": [6.0]}, "reversed_state's_energy_meV_per_formula_unit": {"r²SCAN+rVV10": 33.5, "r²SCAN": 32.8, "PBEsol": 36.3, "LDA": 35.1}, "no_field": "In r²SCAN+rVV10, r²SCAN and PBEsol the band takes another way, or is too irregular for one.", "r²SCAN+rVV10": {"tetragonal_minimum": "a distorted one, in which only 65% of the Hf and Zr that could have eight bonds keep them", "anions'_mean_travel_against_the_cations_A": 0.454, "effective_charge_of_an_anion_over_that_travel_e": -2.01, "images": {"charge_switched_uC_per_cm2": [0.0, 4.6, 9.0, 13.1, 19.7, 26.5, 32.5, 32.2, 34.8, 35.4, 40.8, 45.2, 48.1, 48.7, 48.1, 52.2, 56.8, 62.0, 67.2, 72.0, 76.3, 80.6, 84.1, 85.2, 86.4], "energy_meV_per_formula_unit": [0.0, 4.5, 11.9, 14.5, 11.0, 3.8, -0.3, 12.5, 17.5, 0.0, 4.4, 35.2, 27.2, 28.6, 27.3, 28.1, 32.4, 40.1, 44.9, 42.1, 36.8, 32.9, 34.1, 37.9, 33.5], "largest_force_left_eV_per_A": 0.07}}, "top": {"r²SCAN+rVV10": {"a_b_c_A": [5.257, 5.057, 5.037], "volume_per_cation_site_A3": 33.48, "by_element": {"Si": {"coordination": 4.0, "bond_A": 1.68, "bader_charge_e": 3.3}, "Hf": {"coordination": 6.2, "bond_A": 2.112, "bader_charge_e": 2.73}, "Zr": {"coordination": 6.0, "bond_A": 2.13, "bader_charge_e": 2.61}, "O": {"coordination": 2.9, "bond_A": 2.065, "bader_charge_e": -1.38}}, "mean_anion_shifts_from_fluorite_A": {"tetragonal_along_a": 0.349, "polar_along_c": -0.138, "antipolar_along_c": -0.106}}, "gap_eV": {"r²SCAN+rVV10": 1.47, "HSE06": 2.15}}}, "with the layers changing roles": {"motion": "The spacer layers turn polar as the polar ones turn into spacers. Halfway is the Pbcn structure, or the tetragonal one where the antipolar shift vanishes.", "barrier_meV_per_formula_unit": {"r²SCAN": 30.4, "PBEsol": 27.4, "LDA": 24.6}, "polarisation_uC_per_cm2": {"r²SCAN+rVV10": 38.2, "r²SCAN": 35.9, "PBEsol": 39.8, "LDA": 42.0}, "steepest_slope_as_a_field_there_and_back_MV_per_cm": {"r²SCAN+rVV10": [32.8, 14.1], "r²SCAN": [35.6, 19.3], "PBEsol": [13.2], "LDA": [28.2, 13.6]}, "reversed_state's_energy_meV_per_formula_unit": {"r²SCAN+rVV10": 8.4, "r²SCAN": 9.9, "PBEsol": 10.4, "LDA": 7.5}, "antipolar_shift_near_halfway_A": {"r²SCAN+rVV10": 0.03, "r²SCAN": 0.03, "PBEsol": 0.04, "LDA": 0.03}, "r²SCAN+rVV10": {"anions'_mean_travel_against_the_cations_A": 0.405, "effective_charge_of_an_anion_over_that_travel_e": -2.0, "images": {"charge_switched_uC_per_cm2": [0.0, 1.8, 4.9, 10.2, 12.7, 17.2, 21.8, 27.0, 32.7, 38.4, 52.1, 58.0, 62.9, 67.5, 72.0, 76.5], "energy_meV_per_formula_unit": [0.0, 8.7, 16.6, 15.7, 19.3, 21.4, 20.0, 15.3, 9.7, 9.5, 13.1, 16.7, 17.7, 15.0, 10.7, 8.4], "largest_force_left_eV_per_A": 0.08}}, "top": {"r²SCAN+rVV10": {"a_b_c_A": [5.273, 5.014, 5.04], "volume_per_cation_site_A3": 33.31, "by_element": {"Si": {"coordination": 4.4, "bond_A": 1.742, "bader_charge_e": 3.08}, "Hf": {"coordination": 6.3, "bond_A": 2.111, "bader_charge_e": 2.73}, "Zr": {"coordination": 6.4, "bond_A": 2.138, "bader_charge_e": 2.64}, "O": {"coordination": 3.1, "bond_A": 2.084, "bader_charge_e": -1.38}}, "mean_anion_shifts_from_fluorite_A": {"tetragonal_along_a": 0.381, "polar_along_c": 0.189, "antipolar_along_c": 0.233}}, "gap_eV": {"r²SCAN+rVV10": 1.57, "HSE06": 2.25}}}, "across the cation planes": {"motion": "The threefold oxygens go on through a plane of cations, by the Pbcm structure. That moves charge the opposite way to the other two routes.", "barrier_meV_per_formula_unit": {"r²SCAN+rVV10": 185.0, "r²SCAN": 197.5, "PBEsol": 183.6, "LDA": 182.2, "HSE06": 213.1}, "polarisation_uC_per_cm2": {"r²SCAN+rVV10": 83.9, "r²SCAN": 85.2, "PBEsol": 82.4, "LDA": 82.9}, "steepest_slope_as_a_field_there_and_back_MV_per_cm": {"PBEsol": [21.5, 17.4], "LDA": [21.8, 16.1]}, "reversed_state's_energy_meV_per_formula_unit": {"r²SCAN+rVV10": 3.6, "r²SCAN": 1.2, "PBEsol": 10.2, "LDA": 9.8}, "no_field": "In r²SCAN+rVV10 and r²SCAN the band takes another way, or is too irregular for one.", "r²SCAN+rVV10": {"anions'_mean_travel_against_the_cations_A": 0.845, "effective_charge_of_an_anion_over_that_travel_e": -2.1, "images": {"charge_switched_uC_per_cm2": [0.0, 6.9, 13.9, 21.5, 29.3, 39.3, 50.1, 61.7, 73.1, 83.6, 97.8, 109.4, 119.8, 130.5, 139.1, 144.9, 152.0, 156.6, 163.3, 167.7], "energy_meV_per_formula_unit": [0.0, 6.0, 24.5, 59.0, 89.7, 118.6, 145.1, 166.4, 180.6, 185.1, 179.0, 164.4, 139.0, 104.8, 75.1, 50.3, 29.0, 33.5, 12.2, 3.6], "largest_force_left_eV_per_A": 0.67}}, "top": {"r²SCAN+rVV10": {"a_b_c_A": [5.286, 4.937, 5.019], "volume_per_cation_site_A3": 32.74, "by_element": {"Si": {"coordination": 3.4, "bond_A": 1.698, "bader_charge_e": 2.61}, "Hf": {"coordination": 6.1, "bond_A": 2.11, "bader_charge_e": 2.71}, "Zr": {"coordination": 6.1, "bond_A": 2.127, "bader_charge_e": 2.66}, "O": {"coordination": 2.9, "bond_A": 2.063, "bader_charge_e": -1.36}}, "mean_anion_shifts_from_fluorite_A": {"tetragonal_along_a": 0.365, "polar_along_c": 0.632, "antipolar_along_c": 0.632}}, "gap_eV": {"r²SCAN+rVV10": 2.96, "HSE06": 3.71}}}}, "easiest_uniform_route": {"r²SCAN+rVV10": "with the layers changing roles", "PBEsol": "with the layers changing roles", "LDA": "with the layers changing roles", "HSE06": "with the layers changing roles"}, "lowest_free_path_found": {"no_result": "PET-MAD would relax an uncompensated vacancy as a charged one, so it searched for a free path with those filled. "}, "changes": {"from": "Hf0.5Zr0.5O2 with Si on 6.25% of the cation sites, stress-free", "the barrier to uniform reversal by the tetragonal structure, in meV per formula unit": {"methods_agree_on_the_sign": "yes among these, but there is no value in r²SCAN", "note": "The other case's record lists a doubt on this."}, "the barrier to uniform reversal with the layers changing roles, in meV per formula unit": "Not compared, as the two cases' bands pass by different structures halfway.", "the barrier to uniform reversal across the cation planes, in meV per formula unit": {"r²SCAN+rVV10": 2.5, "r²SCAN": 2.5, "PBEsol": 1.9, "LDA": 3.5, "HSE06": 2.2, "methods_agree_on_the_sign": "too close to tell"}, "the polarisation that reverses by the tetragonal structure, in μC/cm²": {"r²SCAN+rVV10": 1.5, "r²SCAN": 1.9, "PBEsol": 1.9, "LDA": 1.1, "methods_agree_on_the_sign": "yes"}, "the polarisation that reverses across the cation planes, in μC/cm²": {"r²SCAN+rVV10": 2.8, "r²SCAN": 2.1, "PBEsol": 2.4, "LDA": 3.7, "methods_agree_on_the_sign": "yes"}}, "r²SCAN+rVV10_structure_at_the_top_with_the_layers_changing_roles": {"cell_A": [[10.546, 0.0, 0.0], [0.0, 10.028, 0.0], [0.0, 0.0, 10.079]], "fractional_positions": {"Si": "0.0291 0.9741 0.9927; 0.2156 0.4980 0.2643", "Hf": "0.0149 0.0125 0.5068; 0.9823 0.2345 0.7603; 0.0095 0.5026 0.4980; 0.9894 0.7592 0.2631; 0.2618 0.2411 0.5073; 0.2590 0.7329 0.4791; 0.4900 0.2567 0.2585; 0.4772 0.2448 0.7537; 0.5251 0.5146 0.9971; 0.5192 0.5022 0.5008; 0.4887 0.7440 0.2462; 0.7252 0.0089 0.7535; 0.7655 0.2456 0.0023; 0.7670 0.2397 0.5025; 0.7700 0.7503 0.0015", "Zr": "0.9902 0.2332 0.2448; 0.0224 0.5074 0.0087; 0.9861 0.7455 0.7480; 0.2411 0.0133 0.2463; 0.2369 0.9902 0.7668; 0.2691 0.2670 0.0205; 0.2282 0.5089 0.7408; 0.2633 0.7407 0.9969; 0.5022 0.0067 0.0041; 0.5107 0.0098 0.4979; 0.4757 0.7402 0.7371; 0.7379 0.0120 0.2446; 0.7451 0.5083 0.2514; 0.7380 0.5108 0.7490; 0.7589 0.7472 0.5021", "O": "0.1469 0.1511 0.1343; 0.1143 0.1404 0.3841; 0.1354 0.1438 0.6389; 0.0750 0.0939 0.8897; 0.0810 0.4071 0.1854; 0.1854 0.4087 0.4156; 0.0648 0.4027 0.6674; 0.1738 0.3978 0.9100; 0.1780 0.6091 0.1266; 0.1065 0.6217 0.3566; 0.1296 0.6446 0.6129; 0.1092 0.6448 0.8776; 0.0769 0.8975 0.1309; 0.1551 0.8825 0.3832; 0.0706 0.9048 0.6659; 0.3946 0.1322 0.1330; 0.3592 0.1093 0.3797; 0.3868 0.1104 0.6293; 0.3376 0.1273 0.8842; 0.3181 0.3821 0.1910; 0.4309 0.3395 0.4360; 0.3165 0.3473 0.6753; 0.4313 0.3544 0.9302; 0.4193 0.6484 0.0924; 0.3397 0.6025 0.3380; 0.3797 0.6069 0.6029; 0.3572 0.6128 0.8597; 0.3302 0.8686 0.1498; 0.4166 0.8444 0.4123; 0.3112 0.8425 0.6505; 0.4015 0.8707 0.8898; 0.6405 0.1480 0.1234; 0.6134 0.1471 0.3729; 0.6337 0.1454 0.6239; 0.5910 0.1362 0.8741; 0.5739 0.4141 0.1752; 0.6816 0.4058 0.4248; 0.5662 0.4102 0.6786; 0.6854 0.4101 0.9236; 0.6569 0.6416 0.1231; 0.6062 0.6406 0.3718; 0.6318 0.6414 0.6210; 0.6103 0.6515 0.8701; 0.5721 0.9090 0.1718; 0.6736 0.9084 0.4198; 0.5655 0.9047 0.6664; 0.6709 0.9078 0.9278; 0.9015 0.0956 0.1149; 0.8646 0.1076 0.3775; 0.8850 0.1053 0.6288; 0.8347 0.1300 0.8641; 0.8300 0.3457 0.1709; 0.9268 0.3446 0.4176; 0.8208 0.3451 0.6719; 0.9346 0.3473 0.9275; 0.9085 0.6225 0.1280; 0.8611 0.6178 0.3757; 0.8840 0.6088 0.6232; 0.8620 0.6192 0.8767; 0.8227 0.8450 0.1811; 0.9233 0.8507 0.4308; 0.8142 0.8439 0.6809; 0.9277 0.8698 0.9246"}}, "notes_on_the_results": {"doubts": ["In r²SCAN, the top of the route by the tetragonal structure didn't settle, so it has no value there.", "In r²SCAN the band by the tetragonal structure settled on another way than in r²SCAN+rVV10, so its top isn't counted as this route's barrier."]}, "run_times": ["tighter r²SCAN+rVV10 relaxations of the phases in our DFT code, 4 runs (95 atoms): 65 to 150 s each on 8 vCPUs (AMD EPYC, Intel Xeon).", "one route's r²SCAN+rVV10 relaxations and elastic bands in our DFT code, with starts and steps from PET-MAD, 4 runs (95 atoms): 3,950 to 11,720 s each on 8 vCPUs (AMD EPYC, Intel Xeon).", "a search for paths with PET-MAD, and its r²SCAN+rVV10 saddles in our DFT code, 2 runs (95 atoms): 1,597 to 1,831 s each on 16 vCPUs (AMD EPYC).", "r²SCAN+rVV10 single points in our DFT code, with a search for lower electronic states and Bader charges (95 atoms): 7,038 s on 8 vCPUs (Intel Xeon).", "the phases, bands and saddle relaxed again in r²SCAN, in our DFT code, with steps from PET-MAD (95 atoms): 14,140 s on 8 vCPUs (AMD EPYC 9755).", "tighter r²SCAN relaxations of the phases in our DFT code (95 atoms): 351 s on 8 vCPUs (AMD EPYC 9755).", "r²SCAN single points in our DFT code, with a search for lower electronic states (95 atoms): 844 s on 8 vCPUs (AMD EPYC 9755).", "the phases, bands and saddle relaxed again in PBEsol, in our DFT code, with steps from PET-MAD (95 atoms): 6,972 s on 8 vCPUs (Intel Xeon).", "tighter PBEsol relaxations of the phases in our DFT code (95 atoms): 527 s on 8 vCPUs (Intel Xeon).", "PBEsol single points in our DFT code, with a search for lower electronic states (95 atoms): 191 s on 8 vCPUs (AMD EPYC).", "the phases, bands and saddle relaxed again in LDA, in our DFT code, with steps from PET-MAD (95 atoms): 5,580 s on 8 vCPUs (AMD EPYC).", "tighter LDA relaxations of the phases in our DFT code (95 atoms): 279 s on 8 vCPUs (Intel Xeon).", "LDA single points in our DFT code, with a search for lower electronic states (95 atoms): 148 s on 8 vCPUs (AMD EPYC 9755).", "HSE06 single points in our DFT code, with a search for lower electronic states (95 atoms): 114 s on one H100.", "r²SCAN+rVV10 single points in our DFT code, with a search for lower electronic states and Berry phases (95 atoms): 8,049 s on 8 vCPUs (Intel Xeon).", "r²SCAN single points in our DFT code, with a search for lower electronic states and Berry phases (95 atoms): 4,061 s on 8 vCPUs (AMD EPYC 9755).", "PBEsol single points in our DFT code, with a search for lower electronic states and Berry phases (95 atoms): 2,579 s on 8 vCPUs (Intel Xeon).", "LDA single points in our DFT code, with a search for lower electronic states and Berry phases (95 atoms): 864 s on 8 vCPUs (AMD EPYC 9755)."]}